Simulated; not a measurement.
{"formula": "C28H22Cl2N2", "space_group": "P-1", "property": "orbital make-up of the electronic states", "method": {"name": "r²SCAN+rVV10, with Löwdin's projections of the states", "program": "our DFT code", "known_error": "In our tests on 61 crystals, our DFT code and VASP agreed within 0.05 eV on a centre and 1 point on a share nine times in ten, but another choice of orbitals often changes a share by 10 to 60% of itself, and typically moves a centre by 0.1 eV, or by 0.3 for an early metal's d and 0.7 for a metal's p."}, "notes": ["Our DFT code projects the states on free atoms' orbitals, made orthogonal by Löwdin's method, and our own script averages over energy, so counts and shares are approximate.", "A shell's centre is the mean energy of the middle 80% of its filled states, over all its element's atoms, and its marks are the means around their 10% and 90% points. Its count includes its share of the bonds, so a formally empty shell has one too.", "Energies are from the valence-band top, and states are counted down to −12 eV. A shell may have gaps between its marks, so its centre is a mean and needn't be a level. Weight in a distant band can pull a mark far out, and the centre too.", "The shares of the highest filled and the lowest empty state are means over any states that are degenerate with them. Those within 0.3 eV can differ, since a flatter band nearby can outweigh that state.", "The rest of the states lies in shells that aren't named, such as most elements' outer s, or in no orbital, as between the atoms."], "caution": "Some of these results are doubtful; see the notes after them.", "structure": {"cell": {"a": 4.879, "b": 8.049, "c": 13.5, "alpha": 88.99, "beta": 89.2, "gamma": 80.73}, "sites": [["C", "2i", 0.0422, 0.363, 0.163], ["C", "2i", 0.0562, 0.8849, 0.9217], ["C", "2i", 0.0453, 0.2457, 0.5801], ["C", "2i", 0.0994, 0.7698, 0.8422], ["C", "2i", 0.1331, 0.6138, 0.3884], ["C", "2i", 0.1379, 0.1433, 0.0009], ["C", "2i", 0.1886, 0.9295, 0.3186], ["C", "2i", 0.191, 0.0284, 0.9219], ["C", "2i", 0.2408, 0.3871, 0.0895], ["C", "2i", 0.2869, 0.2801, 0.0114], ["C", "2i", 0.3407, 0.633, 0.3201], ["C", "2i", 0.3712, 0.7924, 0.282], ["C", "2i", 0.3889, 0.0475, 0.8422], ["C", "2i", 0.4207, 0.1913, 0.7941], ["H", "2i", 0.0092, 0.445, 0.2263], ["H", "2i", 0.1116, 0.4895, 0.4161], ["H", "2i", 0.1553, -0.0137, 0.598], ["H", "2i", 0.1946, 0.0591, 0.2976], ["H", "2i", 0.216, 0.247, 0.5276], ["H", "2i", 0.2403, 0.7892, 0.7818], ["H", "2i", 0.2846, 0.3077, 0.8121], ["H", "2i", 0.3629, 0.4875, 0.0963], ["H", "2i", 0.4495, 0.2944, 0.9585], ["H", "2i", 0.4802, 0.5215, 0.2962], ["H", "2i", 0.4816, 0.0683, 0.1808], ["N", "2i", 0.0093, 0.0941, 0.6158], ["Cl", "2i", 0.4276, 0.7792, 0.6028]], "relaxed_in": "r²SCAN+rVV10", "starting_structure": "a measured one from the Crystallography Open Database"}, "values": {"filled_shells": {"C 2p": {"electrons_per_atom": 2.7, "centre_eV": -5.46, "lower_mark_eV": -9.5, "upper_mark_eV": -1.9}, "H 1s": {"electrons_per_atom": 0.6, "centre_eV": -6.59, "lower_mark_eV": -10.0, "upper_mark_eV": -4.0}, "N 2p": {"electrons_per_atom": 3.0, "centre_eV": -7.02, "lower_mark_eV": -10.2, "upper_mark_eV": -3.4}, "Cl 3p": {"electrons_per_atom": 5.7, "centre_eV": -1.37, "lower_mark_eV": -1.8, "upper_mark_eV": -1.1}}, "shares_within_0.3_eV_of_the_valence_band_top_percent": {"C 2p": 97, "H 1s": 1, "Cl 3p": 1, "the rest": 1}, "shares_within_0.3_eV_of_the_conduction_band_bottom_percent": {"C 2p": 96, "H 1s": 1, "the rest": 3}, "shares_of_the_highest_filled_state_percent": {"C 2p": 96, "Cl 3p": 2, "H 1s": 1, "the rest": 1}, "shares_of_the_lowest_empty_state_percent": {"C 2p": 96, "H 1s": 1, "the rest": 3}}, "ground_state": {"method": "r²SCAN+rVV10", "program": "our DFT code", "energy_above_hull_meV_per_atom": 204, "magnetic_order": "none"}, "notes_on_the_results": {"notes": ["What a shell has below the lowest energy that is counted, as in the 2s bands of N, O and F, is left out, so its count can be short. That limit may run through a band here, so the marks and centres of N 2p may depend on it.", "The remaining notes are on the crystal's structure and ground state.", "Its volume ends 5% smaller than in the measured structure from which it began. The calculation leaves out thermal and zero-point expansion.", "In our tests on crystals of molecules, so narrow a gap in r²SCAN+rVV10 was typically 25 to 40% narrower than HSE06's, which may itself be too narrow."]}, "run_times": {"this_property": ["Our DFT code, r²SCAN+rVV10 single point with density of states (54 atoms, 60 k-points, 420-point k-mesh for the density of states): 2.1 min on 16 vCPUs (AMD EPYC)."]}}